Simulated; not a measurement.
{"formula": "Li3PaI7", "space_group": "Cm", "property": "orbital make-up of the electronic states", "method": {"name": "r²SCAN+rVV10, with Löwdin's projections of the states", "program": "our DFT code", "known_error": "In our tests on 61 crystals, our DFT code and VASP agreed within 0.05 eV on a centre and 1 point on a share nine times in ten, but another choice of orbitals often changes a share by 10 to 60% of itself, and typically moves a centre by 0.1 eV, or by 0.3 for an early metal's d and 0.7 for a metal's p."}, "notes": ["Our DFT code projects the states on free atoms' orbitals, made orthogonal by Löwdin's method, and our own script averages over energy, so counts and shares are approximate.", "A shell's centre is the mean energy of the middle 80% of its filled states, over all its element's atoms, and its marks are the means around their 10% and 90% points. Its count includes its share of the bonds, so a formally empty shell has one too.", "Energies are from the valence-band top, and states are counted down to −12 eV, or −17 for Pa 6d and I 5p. A shell may have gaps between its marks, so its centre is a mean and needn't be a level. Weight in a distant band can pull a mark far out, and the centre too.", "In reality the 5f states of Pa are much changed by spin–orbit coupling and by correlation, which are left out, so their figures are only a rough guide.", "The shares of the highest filled and the lowest empty state are means over any states that are degenerate with them. Those within 0.3 eV can differ, since a flatter band nearby can outweigh that state.", "The rest of the states lies in shells that aren't named, such as most elements' outer s, or in no orbital, as between the atoms. Most metals' empty p shells aren't projected on, so their neighbours' counts and shares take in part of that weight.", "The d shell of Pa is wide enough to take in part of the neighbours' states, so its weight in the filled states can be too high.", "These states are calculated without spin–orbit coupling, which would split I 5p.", "The remaining notes are on the crystal's structure and ground state.", "Few compounds of Pa have been made, so a missing competing phase is likelier than usual.", "A partly filled 5f shell has several states in r²SCAN, and a calculation can end in one that is up to 0.1 eV per atom above the lowest, with another gap and another ranking of the magnetic orders.", "r²SCAN puts the filled 5f levels of protactinium too high and the empty ones too low, so the real gap may be much wider than r²SCAN's, as it was by 1.5 to 2 eV in our tests of three dioxides.", "With spin–orbit coupling a gap in r²SCAN+rVV10 is usually too narrow, so it needn't be nearer the real one than the gap without.", "r²SCAN+rVV10 can choose the wrong magnetic order, or give one to a crystal that really has none."], "caution": "The crystal's structure or ground state is in some doubt; see the notes after the results.", "values": {"filled_shells": {"Pa 6d": {"electrons_per_atom": 2.4, "centre_eV": null, "lower_mark_eV": null, "upper_mark_eV": -2.3}, "Pa 5f": {"electrons_per_atom": 1.8, "centre_eV": -0.88, "lower_mark_eV": -2.6, "upper_mark_eV": 0.0}, "I 5p": {"electrons_per_atom": 5.4, "centre_eV": -2.52, "lower_mark_eV": -3.7, "upper_mark_eV": -1.5}}, "shares_within_0.3_eV_of_the_valence_band_top_percent": {"Pa 5f": 99}, "shares_within_0.3_eV_of_the_conduction_band_bottom_percent": {"Pa 5f": 86, "I 5p": 11, "the rest": 3}, "shares_of_the_highest_filled_state_percent": {"Pa 5f": 99}, "shares_of_the_lowest_empty_state_percent": {"Pa 5f": 88, "I 5p": 9, "Pa 6d": 1, "the rest": 3}}, "structure": {"cell": {"a": 14.061, "b": 8.47, "c": 9.837, "beta": 130.31}, "sites": [["Li", "2a", 0, 0, 0], ["Li", "4b", 0.0489, 0.266, 0.6627], ["Pa", "2a", 0.504, 0, 0.0928], ["I", "2a", 0.4435, 0, 0.7325], ["I", "2a", 0.5428, 0, 0.4375], ["I", "2a", 0.9602, 0, 0.6883], ["I", "4b", 0.1899, 0.2408, 0.2285], ["I", "4b", 0.3106, 0.2623, 0.9398]], "relaxed_in": "r²SCAN+rVV10", "starting_structure": "a calculated one from the Alexandria database"}, "ground_state": {"method": "r²SCAN+rVV10", "program": "our DFT code", "energy_above_hull_meV_per_atom": 82, "magnetic_order": "antiferromagnetic"}, "notes_on_the_results": {"notes": ["Part of Pa 6d lies far down, among the s bands, which pull its lower mark down to −12.8 eV, and can pull its centre too, which comes out at −4.31 eV, so neither is given as a value.", "The remaining notes are on the crystal's structure and ground state.", "The ground state's moments on protactinium are the spins alone, without the orbital moments that spin–orbit coupling brings. The real moments on protactinium, and their order, may be quite different, or they may vanish.", "The spins lie 8.2 Å or more apart and hardly couple, so they would be paramagnetic at all but the lowest temperatures.", "The ground state's band edges weren't searched for again with spin–orbit coupling, so its gap with that may be too wide."]}, "run_times": {"this_property": ["Our DFT code, r²SCAN+rVV10 single point with density of states (22 atoms, 3×3×3 k-mesh, 245-point k-mesh for the density of states, spin-polarised): 11 min on 16 vCPUs (Intel Xeon)."]}}